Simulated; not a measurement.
{"formula": "Na2ZnTiO4", "space_group": "I-4", "property": "spin–orbit splittings at the band edges", "method": {"name": "r²SCAN with spin–orbit coupling", "program": "dft", "known_error": "In our tests on 11 semiconductors with no atom heavier than tellurium, r²SCAN's split-off energies were typically 5% under the measured ones (in Carrier and Wei, arXiv:cond-mat/0403409), while its gaps are usually too narrow, and its spin splittings have had only one test against measurement (Sakano et al., arXiv:1205.3005)."}, "notes": ["The bands, and so the gap, were made self-consistent with spin–orbit coupling, with no atom moved.", "Coordinates of k are in the reciprocal axes of the conventional cell.", "The remaining notes are on the crystal's structure and ground state.", "In a wide-gap oxide of Ti, V, Nb, Ta, Mo or W, the gap in r²SCAN is typically 0 to 15% below the measured edge of absorption, by our tests."], "values": {"r²SCAN_gap_without_the_coupling_eV": 4.03, "r²SCAN_gap_with_the_coupling_eV": 4.03, "valence_top_at": "zone-boundary point k = (0.5, 0.5, 0)", "conduction_bottom_at": "Γ", "valence_spin_splitting_meV": 0, "valence_spin_splitting_coefficient_α_eV_Å": "under 0.05", "conduction_spin_splitting_meV": 0, "conduction_spin_splitting_coefficient_α_eV_Å": "under 0.05"}, "structure": {"cell": {"a": 5.1, "c": 8.365}, "sites": [["Na", "2a", 0, 0, 0], ["Na", "2c", 0, 0.5, 0.25], ["Zn", "2b", 0, 0, 0.5], ["Ti", "2d", 0, 0.5, 0.75], ["O", "8g", 0.1811, 0.2638, 0.6293]], "relaxed_in": "r²SCAN", "starting_structure": "a calculated one from the Alexandria database"}, "ground_state": {"method": "r²SCAN", "program": "dft", "energy_above_hull_meV_per_atom": 30, "magnetic_order": "none"}, "notes_on_the_results": {"notes": ["Without the coupling, neither edge is a threefold level that lies clear of the other bands, so no split-off energy is given.", "Spins at the valence edge: the band's two branches lie within 1 meV of each other. Near the zone-boundary point k = (0.5, 0.5, 0) they have no splitting that is linear in k, or one with a coefficient under 0.05 eV Å. The fit gives about 0.011, which is too small to be resolved here.", "Spins at the conduction edge: the band's two branches lie within 1 meV of each other. Near Γ they have no splitting that is linear in k, or one with a coefficient under 0.05 eV Å."]}, "run_times": {"this_property": ["r²SCAN+SOC single point with band energies (8 atoms, 5×5×5 k-mesh, with a search for the band edges over many further k-points): 9 s on 16 vCPUs (Intel Xeon)."]}}